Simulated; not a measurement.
{"formula": "InGeAsS", "space_group": "P3m1", "property": "infrared spectrum", "method": {"name": "r²SCAN+rVV10, from the harmonic vibrations at Γ and the Born charges, with the response to a field in r²SCAN", "program": "dft", "known_error": "In our tests of r²SCAN on 200 measured infrared and Raman lines of 41 crystals, half of the frequencies were within 1.6% and nine in ten within 7%, soft ones worst, but no intensity was compared with a measurement."}, "notes": ["By symmetry, the optical modes are 3A1 + 3E, seen in both Raman and infrared spectra.", "Only a few kinds of bond are examined in naming a mode's motion, so it may also stretch others.", "The lines are at their harmonic, transverse frequencies. Stability away from Γ wasn't calculated. Intensities are areas, averaged over directions and for a mole of the formula as it's written. A relative one has the largest as 100. Brackets give the direction of the field that is absorbed. Only the main shares of the kinetic energy are given."], "caution": "The crystal's structure or ground state is in some doubt; see the notes after the results.", "values": {"infrared_active_lines": 6, "strongest_line_cm-1": 260, "its_intensity_km_per_mol": 589, "total_intensity_km_per_mol": 686, "highest_polar_longitudinal_frequency_cm-1": 301, "lines": [{"frequency_cm-1": 50, "symmetry": "E (⊥ c)", "relative_intensity": 0, "raman_active": true, "kinetic_energy": "In 41%, As 25%, Ge 25%"}, {"frequency_cm-1": 141, "symmetry": "A1 (∥ c)", "relative_intensity": 0, "raman_active": true, "kinetic_energy": "As 40%, In 32%, S 16%"}, {"frequency_cm-1": 256, "symmetry": "E (⊥ c)", "relative_intensity": 0, "raman_active": true, "kinetic_energy": "As 45%, Ge 45%", "motion": "stretches Ge–As"}, {"frequency_cm-1": 260, "symmetry": "E (⊥ c)", "relative_intensity": 100, "raman_active": true, "kinetic_energy": "S 72%, In 18%", "motion": "stretches In–S"}, {"frequency_cm-1": 270, "symmetry": "A1 (∥ c)", "relative_intensity": 12, "raman_active": true, "kinetic_energy": "S 45%, Ge 27%, As 19%"}, {"frequency_cm-1": 298, "symmetry": "A1 (∥ c)", "relative_intensity": 4, "raman_active": true, "kinetic_energy": "Ge 37%, S 28%, In 20%"}]}, "structure": {"cell": {"a": 3.823, "c": 7.975}, "sites": [["In", "1a", 0, 0, 0], ["Ge", "1a", 0, 0, 0.329], ["As", "1b", "1/3", "2/3", 0.468], ["S", "1c", "2/3", "1/3", 0.8502]], "relaxed_in": "r²SCAN+rVV10", "starting_structure": "a calculated one from the Alexandria database"}, "ground_state": {"method": "r²SCAN+rVV10", "program": "dft", "energy_above_hull_meV_per_atom": 56, "magnetic_order": "none"}, "notes_on_the_results": {"notes": ["The Born charges, as means over directions and each element's atoms, are 2.21 for In, 0.94 for Ge, −0.93 for As and −2.23 for S. A line's dipole needn't follow from the mean Born charges, since their principal values run from 1.50 to 2.57 for In, from 0.40 to 1.21 for Ge, from −1.22 to −0.35 for As and from −2.57 to −1.55 for S.", "The remaining notes are on the crystal's structure and ground state.", "At its size, the gap in r²SCAN+rVV10 is typically 20 to 40% too narrow, by our tests, and can be under half the real one."]}, "run_times": {"this_property": ["r²SCAN+rVV10 finite-difference Γ-point phonons with their ground state (4 atoms, 243 k-points): 17 s on 16 vCPUs (Intel Xeon).", "r²SCAN DFPT permittivity and Born charges with their ground state (4 atoms, 243 k-points, 486-point k-mesh for the density and further k-points of its own for the field's response): 93 s on 4 vCPUs (AMD EPYC).", "Together these used 11 vCPU-minutes."]}}